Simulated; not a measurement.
{"formula": "Gd", "space_group": "Cmme", "property": "Bader charges", "method": {"name": "r²SCAN, with Bader's analysis of the density", "program": "our DFT code", "known_error": "In our tests on over 100 crystals, our DFT code's and VASP's mean charges of an element differed by 0.01 e in the median, and by about 0.3 e at most, in perchlorates, where our DFT code's match a calculation with all the electrons."}, "notes": ["A Bader charge is not an oxidation state: in a salt it's usually smaller, and in an alloy it also counts how the atoms share the space.", "Our own script averages the atoms' charges, and gives any maximum of the density on a bond between two like atoms of a non-metal or metalloid to those atoms.", "Electrons between the atoms, as in an electride, count as an atom's unless the density has a maximum there.", "The remaining notes are on the crystal's structure and ground state.", "r²SCAN can choose the wrong magnetic order in a metal."], "values": {"mean_charges_e": {"Gd": 0.0}, "mean_basin_volumes_Å3": {"Gd": 34.1}}, "structure": {"cell": {"a": 3.778, "b": 6.05, "c": 5.962}, "sites": [["Gd", "4g", 0, 0.25, 0.2442]], "relaxed_in": "r²SCAN", "starting_structure": "a calculated one from the Materials Project"}, "ground_state": {"method": "r²SCAN", "program": "our DFT code", "energy_above_hull_meV_per_atom": 96, "magnetic_order": "antiferromagnetic"}, "notes_on_the_results": {"notes": ["The remaining notes are on the crystal's structure and ground state.", "The crystal's relaxation began in space group Im-3m with 1 atom in the primitive cell, and didn't keep that symmetry.", "Another structure of this formula, a measured one (COD 9010991) in space group P6_3/mmc, lies 96 meV per atom below the crystal."]}, "run_times": {"this_property": ["Our DFT code, r²SCAN single point with Bader charges (4 atoms, 1,536 k-points, spin-polarised): 62 s on 16 vCPUs (Intel Xeon)."]}}